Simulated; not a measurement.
{"formula": "CdCr2O4", "space_group": "Fd-3m", "property": "an insulator's onset of absorption, refractive index and limiting solar efficiency", "method": {"name": "an absorption spectrum, starting from the crystal as relaxed in r²SCAN+U (U = 1 eV on Cr)", "program": "dft", "settings": {"gap": "own", "wavelength": 589, "thickness": 500}, "run_in": "r²SCAN+U", "by_quantity": ["optical gap: r²SCAN+U with independent particles and r²SCAN+U's gap, where absorption reaches 1 per μm; by direct transitions alone, 0.19 eV above the indirect gap", "birefringence: r²SCAN+U with independent particles and r²SCAN+U's gap, at 589 nm; in size", "birefringence: r²SCAN+U with independent particles and r²SCAN+U's gap, at long wavelengths; in size", "electronic permittivity: r²SCAN+U with independent particles and r²SCAN+U's gap", "refractive index: r²SCAN+U with independent particles and r²SCAN+U's gap, at 589 nm", "refractive index: r²SCAN+U with independent particles and r²SCAN+U's gap, at long wavelengths"], "in_general": "Direct transitions are summed as independent particles, usually on r²SCAN's bands, and all are moved by one shift, to the chosen method's least direct gap. Excitons, local fields, phonons and spin–orbit coupling are left out. Abbe numbers are typically a quarter too high, and absorption near the edge is often only half the measured. The DFT code gives the shifted dielectric function and the gap's transitions, from few k-points, since it interpolates by k·p theory. Our own scripts work out the absorption, indices, Kane energy and a film's limiting efficiency under NREL's ASTM G173 spectrum."}, "notes": ["In a magnet one shift for all transitions is crude, and those within an ion's own shell, which colour many such crystals, are missing."], "structure": {"origin_choice": 2, "cell": {"a": 8.624}, "sites": [["Cd", "8a", 0.125, 0.125, 0.125], ["Cr", "16d", 0.5, 0.5, 0.5], ["O", "32e", 0.2685, 0.2685, 0.2685]], "relaxed_in": "r²SCAN+U (U = 1 eV on Cr)", "starting_structure": "a measured one from the Crystallography Open Database"}, "values": {"photon_energy_at_which_absorption_reaches_1_per_μm_in_eV": "2.7 (by direct transitions alone, 0.19 eV above the indirect gap)", "height_of_the_onset_of_absorption_above_the_band_gap_in_eV": 0.19, "Kane_energy_of_the_transition_across_the_least_direct_gap_in_eV": 0.02, "spread_of_the_onset_of_absorption_between_polarisations_in_eV": 0, "absorption_coefficient_at_589_nm_in_per_μm": 0, "limiting_solar_efficiency_of_a_film_500_nm_thick_in_%": 8.3, "refractive_index_at_589_nm": 2.37, "refractive_index_at_589_nm_if_that_lies_below_the_direct_gap": 2.37, "long-wave_refractive_index_by_independent_particles": 2.24, "electronic_permittivity_by_independent_particles": 5.0, "birefringence_at_589_nm": 0, "birefringence_at_589_nm_if_that_lies_below_the_direct_gap": 0, "long-wave_birefringence_by_independent_particles": 0, "Abbe_number": null}, "notes_on_the_results": {"notes": ["Optical spectrum by independent particles, in the DFT code with r²SCAN+U, without excitons, local fields, phonons or spin–orbit coupling. The least direct gap is the same as in r²SCAN+U, 2.61 eV. The band gap in r²SCAN+U is 2.52 eV, and without phonons nothing is absorbed between the two.", "The transition across r²SCAN+U's least direct gap, at a point near k = (0.95, 0, 0), is weak: its Kane energy 2|p|²/m is 0.02 eV, as a mean over polarisations. Both ends of the gap are degenerate there, and the Kane energy is for one state at one end, summed over those at the other. If their numbers differ, that one state is at the end with fewer. The first one at that point whose mean Kane energy is 1 eV or more lies 1.98 eV higher.", "Averaged over polarisations, absorption reaches 1 per μm (10⁴ cm⁻¹) at 2.70 eV, which is 0.19 eV above the band gap of 2.52 eV, and 10 per μm at 3.43 eV. At 589 nm (2.10 eV) there is none.", "Up to 10 eV, the mean ε₂ has peaks of 8.1 at 6.0 eV and 5.6 at 8.0 eV.", "With the ions held, the mean permittivity is 5.00 in the static limit, for a long-wave index of 2.24. At 589 nm the refractive index is 2.37. The index rises by 0.1500 from 656 to 486 nm, for an Abbe number of 9.1, which doesn't count, since the crystal absorbs at or near those wavelengths.", "Sunlight (AM1.5G) offers 6.0 mA/cm² above the band gap of 2.52 eV, of which a film 500 nm thick on a mirror, with no reflection at its front, absorbs 4.1 by direct transitions. With only the radiative loss of a perfect absorber with that gap, the film's efficiency would be 8.3%."]}, "run_times": {"this_calculation": ["r²SCAN+U single point with independent-particle optics, 2 runs (14 atoms, 6×6×6 k-mesh, spin-polarised): 44 s (1 k-point for the optics, 42 empty bands) and 6.4 min (58 empty bands) on 4 vCPUs (Intel Xeon)."]}}